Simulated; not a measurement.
{"formula": "C17H13BF2N2O", "space_group": "P-1", "property": "effective masses", "method": {"name": "r²SCAN+rVV10 without spin–orbit coupling or phonons, as the bare bands' conductivity masses, averaged over each edge's carriers at 300 K", "program": "The DFT code and BoltzTraP2 26.3.1"}, "notes": ["A carrier's mass is the harmonic mean over directions.", "The distance to the next band is the least at one k-point, among the states within 0.1 eV of the edge.", "A density-of-states mass gives the effective density of states at 300 K, and can lie under the conductivity mass where a band isn't parabolic.", "Values are capped at 50 mₑ. A heavier mass is only rough, and the interpolation's noise can make it far too light.", "Coordinates of k are in the reciprocal axes of the conventional cell."], "caution": "The crystal's structure or ground state is in some doubt; see the notes after the results.", "structure": {"cell": {"a": 6.969, "b": 9.918, "c": 10.313, "alpha": 86.18, "beta": 70.38, "gamma": 86.04}, "sites": [["C", "2i", 0.1124, 0.2153, 0.4571], ["C", "2i", 0.1368, 0.1164, 0.3633], ["C", "2i", 0.1497, 0.3489, 0.4106], ["C", "2i", 0.1963, 0.15, 0.2217], ["C", "2i", 0.2112, 0.3838, 0.2701], ["C", "2i", 0.2181, 0.0427, 0.126], ["C", "2i", 0.2342, 0.2852, 0.1761], ["C", "2i", 0.2468, 0.5863, 0.9184], ["C", "2i", 0.2667, 0.0626, 0.9858], ["C", "2i", 0.2659, 0.4863, 0.8279], ["C", "2i", 0.2698, 0.7216, 0.8685], ["C", "2i", 0.2853, 0.9543, 0.8997], ["C", "2i", 0.3067, 0.5164, 0.6867], ["C", "2i", 0.3125, 0.7526, 0.7258], ["C", "2i", 0.3284, 0.6484, 0.6364], ["C", "2i", 0.3397, 0.9782, 0.7519], ["C", "2i", 0.3953, 0.1155, 0.6877], ["H", "2i", 0.0652, 0.1885, 0.5666], ["H", "2i", 0.1119, 0.0118, 0.398], ["H", "2i", 0.1321, 0.4262, 0.4838], ["H", "2i", 0.2134, 0.5609, 0.0269], ["H", "2i", 0.2433, 0.4877, 0.2343], ["H", "2i", 0.2467, 0.3824, 0.8665], ["H", "2i", 0.2656, 0.1883, 0.7216], ["H", "2i", 0.2865, 0.3132, 0.067], ["H", "2i", 0.2941, 0.1626, 0.9385], ["H", "2i", 0.3201, 0.4353, 0.6184], ["H", "2i", 0.3588, 0.6764, 0.5282], ["H", "2i", 0.4455, 0.1099, 0.5761], ["H", "2i", 0.4816, 0.848, 0.2826], ["B", "2i", 0.2134, 0.7951, 0.112], ["O", "2i", 0.187, 0.9203, 0.1845], ["N", "2i", 0.2545, 0.8264, 0.9535], ["N", "2i", 0.3475, 0.8811, 0.671], ["F", "2i", 0.0368, 0.7247, 0.1694], ["F", "2i", 0.3788, 0.7176, 0.1284]], "relaxed_in": "r²SCAN+rVV10", "starting_structure": "a measured one from the Crystallography Open Database"}, "values": {"electron_mass_mₑ": 28, "electron_masses_by_direction_mₑ": {"at 9° from a": 20, "at 17° from [1−1−1]": 24, "at 14° from [01−1]": "over 50"}, "electron_density_of_states_mass_mₑ": 12, "effective_density_of_conduction_states_at_300_K_per_cm3": 1e+21, "conduction_bottom_at": "zone-boundary point k = (0, 0.5, 0)", "distance_to_the_next_conduction_band_eV": 0.14, "hole_mass_mₑ": 17, "hole_masses_by_direction_mₑ": {"at 4° from a": 7.9, "at 21° from [1−1−1]": 21, "at 22° from [11−1]": "over 50"}, "hole_density_of_states_mass_mₑ": 11, "effective_density_of_valence_states_at_300_K_per_cm3": 9.1e+20, "valence_top_at": "zone-boundary point k = (0.5, 0, 0.5)", "distance_to_the_next_valence_band_eV": 0.09}, "ground_state": {"method": "r²SCAN+rVV10", "program": "dft", "energy_above_hull_meV_per_atom": 190, "magnetic_order": "none"}, "notes_on_the_results": {"notes": ["Electrons, whose edge lies at the zone-boundary point k = (0, 0.5, 0): 20.2 mₑ at 9° from a, 23.6 at 17° from [1−1−1] and 60 at 14° from [01−1], with a harmonic mean of 27.6. Their density-of-states mass, with all bands and valleys, is 12.0 mₑ. At the edge's own wavevector, the next band lies 0.39 eV higher. Among the states within 0.1 eV of the edge, that vertical distance falls to about 0.14 eV.", "Holes, whose edge lies at the zone-boundary point k = (0.5, 0, 0.5): 7.92 mₑ at 4° from a, 21.3 at 21° from [1−1−1] and 140 at 22° from [11−1], with a harmonic mean of 16.7. Their density-of-states mass, with all bands and valleys, is 11.0 mₑ. At the edge's own wavevector, the next band lies 0.33 eV lower. Among the states within 0.1 eV of the edge, that vertical distance falls to about 0.09 eV.", "The remaining notes are on the crystal's structure and ground state.", "In our tests on crystals of molecules, so narrow a gap in r²SCAN+rVV10 was typically 25 to 40% narrower than HSE06's, which may itself be too narrow."], "on_the_method": {"known_error": "We have no test on crystals of molecules or on bands as narrow as its electrons' and holes', whose masses depend strongly on the functional, and whose real carriers often hop as small polarons."}}, "run_times": {"this_property": ["r²SCAN+rVV10 single point with band energies, 5 runs (72 atoms, 18 k-points): from 7 s (bands at 2 k-points) to 1.9 min (bands at 320 k-points) on 16 vCPUs, summing to 3.6 min.", "BoltzTraP2, band interpolation and Boltzmann transport (72 atoms, 4 bands, 243 irreducible k-points): 2 s on 4 vCPUs (AMD EPYC).", "Together these used 58 vCPU-minutes."]}}